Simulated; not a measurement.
{"material": "amorphous SiO₂/largely crystalline HfO₂ with an oxide layer of 50% V and 50% Y, at 3.6×10¹⁴ cations/cm²", "family": "thinner and thicker dipole layers between amorphous silica and largely crystalline hafnia", "design": {"dopant": "V", "codopant": "Y", "share": 50, "cations": 4}, "added_cations_1e14_per_cm2": {"V": 1.81, "Y": 1.81}, "method": "Learned potentials made this structure. NEP89 quenched the two films, and PET-MAD relaxed them, and then, with every mass set to 25 u, melted the middle of the stack at 5000 K, held it at 3200 K for 4.5 ps, cooled it to 1400 K in 9 ps and then to 100 K, and relaxed it. r²SCAN at 500 eV (PAW, Γ point, dipole correction) then relaxed it for up to 12 steps, towards 0.12 eV/Å. Atoms tagged 0 stayed where the potentials put them, and those tagged 2 moved as one body. The undoped stacks' and crystalline oxides' values were calculated beforehand in the DFT code, with the same PAW files. A threshold shift is the vacuum step of a blank, which is the same stack with a layer of HfO₂, less this stack's. The blank's layer has as many cations as this one. What HSE06 adds to the blank is taken from a blank with eight. No cell was tested for whether bonds still join the silica to the hafnia.", "check_against_measurements": "At this dose the method failed its check. With La, Al and Y, mean shifts from the blank were 0.165 V off, where predicting no shift gives 0.166, though the three came out in the measured order. From the stack with no layer, which wasn't the check's zero, they were 0.05 V off. The measured values were interpolated or scaled from other doses, and the other elements and quantities are unchecked at this one. No measured shift was compared for V. Measured with Y alone, in other stacks: −0.14 V for 0.1 nm of its oxide, and −0.22 V for 0.7 nm (Zheng et al., IEEE Transactions on Electron Devices, 2022).", "limits": "There is no silicon channel, gate metal or fixed charge, and the layer was put at the interface by hand. The potentials have no explicit long-range electrostatics. PET-MAD's energies favour large dipoles more than r²SCAN's do, so it probably exaggerates differences between layers. The slab's free faces can set its gap. The melt's height is fixed by an assumed volume for each oxide, which the added thickness mostly repeats.", "note": "This is one small glass. Its step scatters from glass to glass by 0.6 to 1.2 V, depending on the layer, so only the mean of many is a prediction. A state's shares are as the DFT code divides it among the atoms, and another division would give other shares.", "zero_of_the_shifts": "The blank only adds HfO₂ to HfO₂, which should shift nothing, yet its vacuum step lies 0.21 ± 0.05 V from that of the stack with no layer, for an unknown cause. So the zero of these shifts is unsure by about that much, and those from the blank were mostly more negative than the measured ones. This layer's mean shift is negative from the blank and positive from the stack with no layer, so the calculation doesn't show which way it moves a threshold.", "threshold_shift_of_all_cells_V": {"mean": -0.202, "standard_error": 0.075, "cells": 128, "mean_from_the_stack_with_no_layer": 0.011}, "r2SCAN": {"vacuum_step_hafnia_less_silica_eV": -1.534, "slab_gap_eV": 1.97, "highest_filled_state_shares": {"O": 0.94, "Si": 0.03, "Hf": 0.0, "Y": 0.01, "V": 0.02}, "lowest_empty_state_shares": {"O": 0.19, "Si": 0.0, "Hf": 0.03, "Y": 0.0, "V": 0.77}, "threshold_shift_V": 0.535, "largest_force_left_eV_per_angstrom": 0.096, "dopants": {"V": {"effective_coordination_number": 3.62, "oxygen_bond_angstrom": 1.727, "share_of_its_oxygens_on_Si": 0.12, "share_of_its_oxygens_on_Hf": 0.62}, "Y": {"effective_coordination_number": 4.45, "oxygen_bond_angstrom": 2.202, "share_of_its_oxygens_on_Si": 0.67, "share_of_its_oxygens_on_Hf": 0.44}}, "Si_O_Si_bridges": 40, "oxygens_on_one_Si": 17, "O_O_bonds": 0}, "structure_from_the_learned_potentials": {"cell_angstrom": [10.5, 10.5, 28.0], "elements": "O O Si O O O O Si Si O O Si O O O Si O O Si Si Si O O Si O O O Si O O Si Si O O O O O Si Si O O O Si Si O O Si O O Si O O O O O O O O O Si O Si Si O O O O Si Si O O Si O Hf O Hf O Hf Hf O O Hf Hf O O O O Hf O O O O O O O Hf O Hf O Hf O Hf O O Hf O O Hf O O O Hf O Hf O O O O O Hf O O O Hf O O O O Hf Hf O Hf Hf Hf O O O Hf O O O O O Hf Y O O O V O O Y V O O O", "tags": "011101000101001110010010000011001100010010101110111010100001101011110111112211121121222211222112111112122111222222221111121112121221121222211222111111111111", "positions_angstrom": [[2.293, 9.936, 7.235], [7.779, 0.746, 10.107], [4.338, 7.92, 13.912], [2.717, 5.39, 10.89], [10.026, 10.475, 7.44], [9.147, 7.023, 12.163], [7.614, 9.796, 6.131], [3.198, 8.731, 6.641], [0.568, 2.601, 8.708], [2.798, 10.472, 11.415], [9.346, 1.275, 5.343], [4.38, 10.409, 11.865], [1.461, 1.271, 8.716], [9.196, 4.045, 5.475], [7.08, 3.042, 11.073], [6.963, 6.084, 9.684], [8.208, 1.14, 14.496], [6.15, 9.936, 8.287], [1.002, 10.329, 8.135], [9.06, 6.655, 10.603], [3.392, 6.002, 7.517], [3.493, 7.612, 7.794], [9.236, 1.896, 12.014], [0.441, 7.893, 5.84], [5.853, 1.203, 6.325], [0.282, 7.858, 7.482], [1.754, 5.787, 7.583], [6.083, 5.442, 6.782], [4.266, 1.523, 15.048], [5.248, 10.362, 10.495], [0.398, 6.431, 8.292], [9.341, 2.633, 6.264], [7.755, 7.51, 9.988], [4.301, 3.376, 10.614], [2.081, 8.043, 5.568], [0.166, 2.857, 7.166], [4.703, 9.292, 6.159], [3.118, 4.217, 9.854], [6.062, 10.117, 6.67], [10.09, 9.16, 5.259], [5.546, 4.054, 12.92], [6.029, 2.026, 8.786], [2.776, 3.236, 18.012], [9.2, 10.286, 6.035], [0.958, 9.521, 9.595], [1.662, 3.612, 9.413], [1.675, 9.362, 11.048], [9.614, 5.577, 7.697], [0.581, 9.41, 12.329], [5.7, 3.941, 11.296], [9.656, 2.598, 9.577], [6.267, 6.156, 8.225], [5.492, 6.989, 14.595], [4.55, 5.86, 6.316], [4.661, 9.086, 12.818], [10.116, 6.56, 5.329], [7.469, 5.895, 6.009], [5.995, 3.833, 6.786], [8.076, 2.392, 7.244], [6.29, 0.527, 9.477], [8.667, 10.246, 16.868], [9.087, 5.544, 6.12], [8.464, 2.149, 10.639], [3.85, 4.76, 8.487], [2.452, 7.944, 11.075], [8.232, 4.768, 17.177], [5.859, 5.456, 10.689], [2.508, 6.575, 11.937], [6.465, 2.39, 7.268], [8.344, 5.247, 10.12], [0.044, 6.687, 9.856], [8.152, 10.241, 15.277], [6.435, 4.719, 19.081], [8.297, 0.854, 18.621], [4.75, 0.579, 20.731], [8.242, 1.84, 22.31], [4.719, 10.245, 17.202], [1.259, 5.796, 18.652], [10.399, 7.77, 13.496], [6.488, 2.992, 22.739], [2.204, 1.914, 16.867], [6.465, 8.782, 17.337], [9.988, 4.426, 21.208], [9.982, 9.994, 19.083], [4.749, 5.828, 20.726], [9.994, 0.55, 22.684], [1.238, 0.584, 20.727], [4.744, 7.088, 22.307], [0.143, 7.339, 15.436], [9.427, 9.446, 14.583], [9.997, 8.241, 22.737], [8.245, 8.556, 20.924], [4.746, 8.555, 20.919], [6.518, 7.218, 18.891], [6.416, 1.891, 18.752], [4.742, 1.84, 22.31], [4.381, 2.868, 17.615], [4.782, 6.176, 18.541], [10.16, 2.004, 18.451], [6.395, 3.549, 17.407], [3.25, 3.989, 14.936], [1.239, 1.841, 22.309], [1.19, 6.488, 12.838], [1.238, 3.308, 20.918], [1.241, 7.091, 22.304], [2.958, 9.974, 19.033], [5.119, 5.206, 16.847], [1.202, 0.613, 18.573], [6.498, 0.55, 22.682], [4.741, 3.302, 20.915], [2.991, 5.799, 22.67], [9.994, 9.678, 21.211], [8.237, 5.834, 20.727], [2.99, 4.421, 21.205], [8.239, 3.307, 20.92], [1.233, 5.832, 20.724], [2.705, 2.059, 19.188], [3.172, 4.644, 19.068], [4.825, 7.726, 17.206], [3.181, 8.874, 17.027], [2.68, 7.133, 18.158], [2.992, 8.238, 22.736], [1.227, 9.687, 17.031], [4.57, 1.046, 18.691], [9.914, 4.687, 19.052], [6.492, 5.799, 22.683], [8.152, 7.656, 17.054], [6.492, 8.24, 22.741], [10.028, 8.483, 16.882], [6.497, 9.674, 21.213], [8.25, 0.583, 20.729], [4.992, 5.032, 14.733], [8.268, 6.187, 18.584], [6.49, 4.425, 21.21], [1.468, 4.156, 17.524], [9.989, 2.992, 22.737], [2.992, 0.549, 22.678], [8.243, 7.088, 22.311], [2.99, 2.99, 22.735], [6.76, 9.904, 18.991], [6.28, 3.61, 15.356], [1.244, 8.558, 20.913], [9.988, 5.8, 22.68], [2.995, 9.674, 21.21], [6.231, 2.018, 13.876], [10.234, 7.128, 18.373], [10.163, 3.321, 15.889], [8.134, 2.354, 17.181], [2.834, 2.303, 15.186], [3.312, 8.5, 15.05], [1.687, 1.7, 14.092], [10.286, 0.871, 13.443], [9.584, 3.442, 17.352], [6.718, 9.572, 15.404], [3.706, 6.626, 13.045], [4.883, 1.228, 12.56]]}, "structure_after_r2SCAN": {"cell_angstrom": [10.5, 10.5, 28.0], "elements": "O O Si O O O O Si Si O O Si O O O Si O O Si Si Si O O Si O O O Si O O Si Si O O O O O Si Si O O O Si Si O O Si O O Si O O O O O O O O O Si O Si Si O O O O Si Si O O Si O Hf O Hf O Hf Hf O O Hf Hf O O O O Hf O O O O O O O Hf O Hf O Hf O Hf O O Hf O O Hf O O O Hf O Hf O O O O O Hf O O O Hf O O O O Hf Hf O Hf Hf Hf O O O Hf O O O O O Hf Y O O O V O O Y V O O O", "tags": "011101000101001110010010000011001100010010101110111010100001101011110111112211121121222211222112111112122111222222221111121112121221121222211222111111111111", "positions_angstrom": [[2.293, 9.936, 7.235], [7.807, 0.734, 10.072], [4.48, 7.978, 13.794], [2.766, 5.35, 10.909], [10.026, 10.475, 7.44], [9.194, 6.955, 12.183], [7.614, 9.796, 6.131], [3.198, 8.731, 6.641], [0.568, 2.601, 8.708], [2.823, 10.472, 11.405], [9.346, 1.275, 5.343], [4.418, 10.457, 11.816], [1.461, 1.271, 8.716], [9.196, 4.045, 5.475], [7.106, 3.013, 11.044], [6.982, 6.078, 9.674], [8.39, 1.27, 14.32], [6.15, 9.936, 8.287], [1.002, 10.329, 8.135], [9.077, 6.623, 10.616], [3.392, 6.002, 7.517], [3.493, 7.612, 7.794], [9.346, 1.901, 11.9], [0.441, 7.893, 5.84], [5.853, 1.203, 6.325], [0.282, 7.858, 7.482], [1.754, 5.787, 7.583], [6.083, 5.442, 6.782], [4.357, 1.642, 14.944], [5.244, 10.401, 10.441], [0.398, 6.431, 8.292], [9.341, 2.633, 6.264], [7.771, 7.492, 10.019], [4.318, 3.327, 10.56], [2.081, 8.043, 5.568], [0.166, 2.857, 7.166], [4.703, 9.292, 6.159], [3.127, 4.191, 9.844], [6.062, 10.117, 6.67], [10.09, 9.16, 5.259], [5.569, 4.05, 12.836], [6.029, 2.026, 8.786], [2.979, 3.469, 17.831], [9.2, 10.286, 6.035], [0.996, 9.501, 9.575], [1.661, 3.607, 9.421], [1.746, 9.329, 11.003], [9.614, 5.577, 7.697], [0.653, 9.351, 12.269], [5.713, 3.902, 11.225], [9.639, 2.625, 9.51], [6.267, 6.156, 8.225], [5.682, 7.088, 14.425], [4.55, 5.86, 6.316], [4.776, 9.113, 12.686], [10.116, 6.56, 5.329], [7.469, 5.895, 6.009], [5.995, 3.833, 6.786], [8.076, 2.392, 7.244], [6.314, 0.535, 9.455], [8.813, 10.457, 16.695], [9.087, 5.544, 6.12], [8.489, 2.144, 10.582], [3.85, 4.76, 8.487], [2.543, 7.922, 11.006], [8.437, 5.008, 16.946], [5.866, 5.422, 10.641], [2.594, 6.577, 11.908], [6.465, 2.39, 7.268], [8.355, 5.226, 10.107], [0.054, 6.677, 9.858], [8.308, 10.386, 15.109], [6.658, 4.971, 18.873], [8.503, 1.104, 18.417], [4.962, 0.832, 20.516], [8.454, 2.094, 22.095], [4.92, 10.45, 17.014], [1.452, 6.037, 18.438], [10.473, 7.769, 13.462], [6.7, 3.245, 22.524], [2.356, 2.104, 16.721], [6.648, 9.002, 17.183], [10.2, 4.68, 20.993], [10.187, 10.228, 18.859], [4.962, 6.082, 20.511], [10.207, 0.803, 22.47], [1.451, 0.837, 20.512], [4.956, 7.341, 22.093], [0.363, 7.491, 15.407], [9.561, 9.53, 14.466], [10.21, 8.495, 22.522], [8.458, 8.81, 20.709], [4.959, 8.809, 20.704], [6.708, 7.459, 18.698], [6.616, 2.134, 18.543], [4.955, 2.094, 22.096], [4.567, 3.084, 17.408], [4.977, 6.403, 18.335], [10.362, 2.246, 18.246], [6.608, 3.77, 17.214], [3.36, 4.136, 14.806], [1.452, 2.095, 22.094], [1.287, 6.516, 12.82], [1.451, 3.561, 20.703], [1.453, 7.345, 22.089], [3.165, 10.212, 18.827], [5.303, 5.404, 16.657], [1.415, 0.862, 18.365], [6.711, 0.804, 22.467], [4.954, 3.556, 20.701], [3.204, 6.052, 22.455], [10.207, 9.932, 20.996], [8.45, 6.087, 20.512], [3.203, 4.675, 20.99], [8.452, 3.56, 20.705], [1.446, 6.085, 20.509], [2.919, 2.299, 19.013], [3.374, 4.876, 18.865], [5.019, 7.938, 17.012], [3.37, 9.084, 16.853], [2.878, 7.365, 17.988], [3.204, 8.492, 22.521], [1.431, 9.918, 16.832], [4.775, 1.273, 18.482], [10.112, 4.92, 18.823], [6.705, 6.052, 22.468], [8.348, 7.884, 16.88], [6.704, 8.494, 22.526], [10.219, 8.728, 16.77], [6.71, 9.927, 20.998], [8.462, 0.837, 20.514], [5.121, 5.143, 14.574], [8.455, 6.414, 18.376], [6.703, 4.679, 20.995], [1.669, 4.372, 17.336], [10.202, 3.246, 22.522], [3.204, 0.803, 22.463], [8.456, 7.342, 22.097], [3.203, 3.244, 22.52], [6.945, 10.161, 18.808], [6.434, 3.725, 15.19], [1.456, 8.812, 20.699], [10.201, 6.053, 22.465], [3.207, 9.928, 20.996], [6.33, 2.058, 13.795], [10.42, 7.378, 18.255], [10.359, 3.598, 15.673], [8.353, 2.59, 16.978], [2.942, 2.457, 15.03], [3.455, 8.587, 14.906], [1.789, 1.821, 13.958], [10.46, 0.901, 13.277], [9.796, 3.688, 17.145], [6.856, 9.764, 15.218], [3.82, 6.649, 12.989], [4.927, 1.274, 12.506]]}, "run_times": ["melt and quench of 2 cells with the learned potential PET-MAD, 64 runs (156 atoms): 1,928 to 7,287 s each on 4 vCPUs (AMD EPYC, Intel Xeon).", "r²SCAN relaxation, 128 runs (156 atoms): 80 to 894 s each on 16 vCPUs (AMD EPYC, Intel Xeon).", "HSE06 single point, 4 runs (156 atoms): 507 to 569 s each on 16 vCPUs (AMD EPYC)."]}